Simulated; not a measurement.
{"formula": "Ti3Mn", "space_group": "Cmcm", "property": "Bader charges", "method": {"name": "r²SCAN, with Bader's analysis of the density", "program": "our DFT code", "known_error": "In our tests on over 100 crystals, our DFT code's and VASP's mean charges of an element differed by 0.01 e in the median, and by about 0.3 e at most, in perchlorates, where our DFT code's match a calculation with all the electrons."}, "notes": ["Sites are numbered by element in the order of the structure's list, and are given only where an element's atoms differ by 0.05 e or more.", "A Bader charge is not an oxidation state: in a salt it's usually smaller, and in an alloy it also counts how the atoms share the space.", "Our own script averages the atoms' charges, and gives any maximum of the density on a bond between two like atoms of a non-metal or metalloid to those atoms.", "Electrons between the atoms, as in an electride, count as an atom's unless the density has a maximum there.", "The remaining notes are on the crystal's structure and ground state.", "r²SCAN can give a metal moments that are too large, or that the real one lacks, and can choose the wrong order."], "values": {"mean_charges_e": {"Ti": 0.48, "Mn": -1.44}, "charges_of_unlike_sites_e": {"Ti1": 0.16, "Ti2": 0.64}, "mean_basin_volumes_Å3": {"Ti": 14.7, "Mn": 21.7}}, "structure": {"cell": {"a": 6.405, "b": 9.108, "c": 4.518}, "sites": [["Ti", "4c", 0, 0.1331, 0.25], ["Ti", "8g", 0.2462, 0.3789, 0.25], ["Mn", "4c", 0, 0.6211, 0.25]], "relaxed_in": "r²SCAN", "starting_structure": "a calculated one from the Open Quantum Materials Database"}, "ground_state": {"method": "r²SCAN", "program": "our DFT code", "energy_above_hull_meV_per_atom": 20, "magnetic_order": "ferrimagnetic"}, "notes_on_the_results": {"notes": ["The remaining notes are on the crystal's structure and ground state.", "Another structure of this formula, one from Alexandria in space group Immm, lies 17 meV per atom below the crystal."]}, "run_times": {"this_property": ["Our DFT code, r²SCAN single point with Bader charges (8 atoms, 672 k-points, spin-polarised): 12 s on 16 vCPUs (AMD EPYC)."]}}